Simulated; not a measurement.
{"material": "amorphous Ga₂O₃ on In₂AsP", "family": "amorphous insulators on silicon, germanium and other cubic channels", "design": {"channel": "In2AsP", "host": "Ga", "guest": null, "share": 0.3, "nitrogen": 0}, "what": "one periodic stack of amorphous Ga₂O₃ and In₂AsP(001), with two interfaces", "formula": "Ga70In48As20O117P20", "method": "A stack is periodic, with two abrupt interfaces on In₂AsP(001), and has no native oxide, interlayer, hydrogen or fixed charge. Both of the channel's faces end in In. The insulator has just enough extra anions to take the electrons of the faces' cut bonds. The channel is an unstrained, ordered cell of eight atoms, and not a random alloy. The insulator was melted and quenched between the faces by the learned potential PET-MAD, with every mass set to 25 u, under restraints that keep the channel whole, its back bonds free of anions, the anions apart and the film unpolarised. Then r²SCAN relaxed it for up to about eight steps at one k-point, with the channel's inner planes held, and lined up the two sides by the potentials at their atoms. The insulator's edges are medians over 6 cells of the glass alone, which PET-MAD quenched and r²SCAN relaxed. They are from PBE0 with 1/ε∞ of exact exchange, in one snapshot of PET-MAD's zero-point and 300 K vibrations. The channel's edges are HSE06's at r²SCAN's lattice, with the valence edge raised as spin–orbit coupling raises r²SCAN's. The code is our DFT code, but for the channel's lattice and spin–orbit shift and the glass's ε∞, which are VASP's.", "check_against_measurements": {"summary": "This method failed its check, against internal photoemission from one group on 12 channels and photoemission from seven groups on silicon. Between channels, a change in the insulator's conduction edge over the channel's valence edge was 0.68 eV off (root mean square), where 0.5 was allowed and predicting no change gives 0.70. A change of insulator was 0.69 eV off for electrons, against 0.64, and 0.87 for holes, against 0.92. Without silica, both were about twice as far off as predicting no change. Against internal photoemission, the conduction edges of insulators other than silica lay 0.5 eV too low on silicon, on average, and 0.5 eV too high on germanium. Barriers for holes were 0.7 eV too high on average, and Al₂O₃'s and HfO₂'s on silicon 0.9 to 2.3 eV too high. Nine of the alloy channels weren't compared, SiGe among them. The channel's gap, which the barrier for electrons subtracts, is unchecked, as are the density, the permittivity and the bonds.", "properties": {}}, "caveats": ["The potential feels no long-range field, and it sets where the ions near the interface end up, and so the interface's dipole. Melting eight pairs again in r²SCAN moved their mean barriers by up to 0.7 eV, and the standard errors leave that out.", "A stack has a gap if r²SCAN gives it over 0.3 eV at its one k-point. The others are averaged in, and the mean is unsound if they are the majority.", "By our own rule, a cell is partly crystallised if its cations' strongest Bragg peak is over half a perfect crystal's. Glassy ones have 0.15 to 0.4 of it, and some lie between.", "The hybrid's gaps of these glasses can miss those of real films by about 2 eV either way. Silica's is 9.9 eV against a measured 8.9 (Afanas'ev and Stesmans, 2000)."], "this_stack": {"electron_barrier_ev": 0.559, "hole_barrier_ev": 3.383, "r2scan_gap_at_one_k_point_ev": 1.046}, "mean_of_all_stacks": {"electron_barrier_ev": 0.741, "hole_barrier_ev": 3.202, "percent_with_a_gap": 100.0}, "partly_crystallised": false, "strongest_bragg_peak_of_the_cations": 0.245, "mean_atom_of_the_channel_faces": {"bonds_to_insulator_anions": 2.625, "bonds_to_insulator_cations": 0.25, "bonds_along_the_face": 0.0, "share_with_under_four_bonds": 0.0}, "largest_force_left_ev_angstrom": 0.106, "quench_ps": 14.1, "structure_from_learned_potential": {"lattice_angstrom": [[12.012, 0.0, 0.0], [0.0, 12.012, 0.0], [0.0, 0.0, 33.454]], "sites_fractional": [["In", 0.0502, 0.0408, 0.444], ["In", 0.2685, 0.2651, 0.4355], ["In", 0.9809, 0.4908, 0.445], ["In", 0.3064, 0.787, 0.454], ["In", 0.5408, 0.026, 0.4654], ["In", 0.757, 0.2497, 0.4552], ["In", 0.5183, 0.4991, 0.4609], ["In", 0.7155, 0.7639, 0.4438], ["P", 0.1239, 0.3878, 0.4022], ["As", 0.3997, 0.119, 0.406], ["P", 0.1554, 0.8887, 0.4056], ["As", 0.3947, 0.6279, 0.4096], ["P", 0.6325, 0.3793, 0.407], ["As", 0.8818, 0.131, 0.4046], ["P", 0.6116, 0.8959, 0.3995], ["As", 0.8745, 0.645, 0.4029], ["In", 0.0057, 0.2545, 0.3579], ["In", 0.2612, 0.0116, 0.3582], ["In", 0.0184, 0.7635, 0.3612], ["In", 0.2565, 0.5148, 0.3607], ["In", 0.5141, 0.2576, 0.3609], ["In", 0.7512, 0.0035, 0.3585], ["In", 0.5063, 0.7527, 0.3586], ["In", 0.7479, 0.5052, 0.3608], ["P", 0.125, 0.125, 0.3142], ["As", 0.375, 0.375, 0.3142], ["P", 0.125, 0.625, 0.3142], ["As", 0.375, 0.875, 0.3142], ["P", 0.625, 0.125, 0.3142], ["As", 0.875, 0.375, 0.3142], ["P", 0.625, 0.625, 0.3142], ["As", 0.875, 0.875, 0.3142], ["In", 0.004, 0.0, 0.2693], ["In", 0.246, 0.25, 0.2693], ["In", 0.004, 0.5, 0.2693], ["In", 0.246, 0.75, 0.2693], ["In", 0.504, 0.0, 0.2693], ["In", 0.746, 0.25, 0.2693], ["In", 0.504, 0.5, 0.2693], ["In", 0.746, 0.75, 0.2693], ["P", 0.125, 0.375, 0.2244], ["As", 0.375, 0.125, 0.2244], ["P", 0.125, 0.875, 0.2244], ["As", 0.375, 0.625, 0.2244], ["P", 0.625, 0.375, 0.2244], ["As", 0.875, 0.125, 0.2244], ["P", 0.625, 0.875, 0.2244], ["As", 0.875, 0.625, 0.2244], ["In", 0.004, 0.25, 0.1795], ["In", 0.246, 0.0, 0.1795], ["In", 0.004, 0.75, 0.1795], ["In", 0.246, 0.5, 0.1795], ["In", 0.504, 0.25, 0.1795], ["In", 0.746, 0.0, 0.1795], ["In", 0.504, 0.75, 0.1795], ["In", 0.746, 0.5, 0.1795], ["P", 0.125, 0.125, 0.1346], ["As", 0.375, 0.375, 0.1346], ["P", 0.125, 0.625, 0.1346], ["As", 0.375, 0.875, 0.1346], ["P", 0.625, 0.125, 0.1346], ["As", 0.875, 0.375, 0.1346], ["P", 0.625, 0.625, 0.1346], ["As", 0.875, 0.875, 0.1346], ["In", 0.0052, 0.9996, 0.0881], ["In", 0.2509, 0.2459, 0.0887], ["In", 0.0068, 0.5012, 0.088], ["In", 0.2412, 0.7486, 0.0895], ["In", 0.5028, 0.0041, 0.0901], ["In", 0.7502, 0.2457, 0.0902], ["In", 0.5033, 0.5001, 0.088], ["In", 0.7491, 0.745, 0.0902], ["P", 0.1298, 0.3694, 0.0429], ["As", 0.3815, 0.1259, 0.0409], ["P", 0.1124, 0.8617, 0.0435], ["As", 0.3727, 0.6308, 0.0448], ["P", 0.6234, 0.3613, 0.0464], ["As", 0.8813, 0.1315, 0.0429], ["P", 0.6274, 0.8781, 0.0479], ["As", 0.8754, 0.6246, 0.0437], ["In", 0.0101, 0.2516, 0.9947], ["In", 0.2484, 0.9834, 0.0055], ["In", 0.9552, 0.7831, 0.993], ["In", 0.2652, 0.4783, 0.9997], ["In", 0.5117, 0.2503, 0.9928], ["In", 0.7401, 0.0069, 0.0027], ["In", 0.4962, 0.7766, 0.0008], ["In", 0.7569, 0.4713, 0.0036], ["Ga", 0.1565, 0.2161, 0.5238], ["O", 0.6693, 0.4086, 0.8571], ["O", 0.8638, 0.9209, 0.9719], ["O", 0.8389, 0.131, 0.4996], ["Ga", 0.4702, 0.1847, 0.667], ["Ga", 0.8057, 0.7755, 0.6666], ["Ga", 0.4703, 0.1059, 0.8036], ["O", 0.6065, 0.9001, 0.7445], ["O", 0.3517, 0.2612, 0.6936], ["O", 0.5088, 0.4848, 0.9061], ["O", 0.905, 0.3972, 0.9772], ["O", 0.0615, 0.7664, 0.6262], ["Ga", 0.7747, 0.7742, 0.832], ["O", 0.9764, 0.3939, 0.6393], ["O", 0.7265, 0.6291, 0.8185], ["Ga", 0.7005, 0.5849, 0.6821], ["O", 0.683, 0.2259, 0.7266], ["Ga", 0.9431, 0.6129, 0.5493], ["Ga", 0.8321, 0.9727, 0.5013], ["Ga", 0.2956, 0.7479, 0.8458], ["Ga", 0.1446, 0.339, 0.9097], ["O", 0.7689, 0.6183, 0.7347], ["O", 0.0494, 0.2426, 0.9346], ["Ga", 0.4165, 0.3646, 0.8032], ["O", 0.6648, 0.4161, 0.6055], ["Ga", 0.9227, 0.6754, 0.9054], ["Ga", 0.6606, 0.2715, 0.7787], ["O", 0.9989, 0.5589, 0.7146], ["O", 0.5226, 0.068, 0.6936], ["O", 0.3638, 0.8767, 0.9755], ["O", 0.9724, 0.9244, 0.484], ["Ga", 0.0993, 0.8109, 0.7871], ["Ga", 0.4035, 0.6281, 0.5611], ["Ga", 0.1525, 0.5442, 0.7349], ["O", 0.5169, 0.257, 0.7961], ["O", 0.3969, 0.5463, 0.515], ["O", 0.623, 0.0804, 0.7864], ["Ga", 0.6331, 0.054, 0.7281], ["O", 0.3796, 0.3701, 0.4659], ["Ga", 0.6688, 0.5686, 0.7717], ["O", 0.3834, 0.3583, 0.8578], ["O", 0.3742, 0.0811, 0.7615], ["Ga", 0.2602, 0.3769, 0.6648], ["Ga", 0.523, 0.4426, 0.6314], ["O", 0.788, 0.5625, 0.5493], ["O", 0.577, 0.2947, 0.6574], ["O", 0.2566, 0.1469, 0.5593], ["O", 0.5207, 0.5654, 0.5897], ["Ga", 0.5987, 0.35, 0.9054], ["O", 0.6523, 0.7401, 0.6778], ["O", 0.1889, 0.3015, 0.6185], ["O", 0.3937, 0.1203, 0.8531], ["Ga", 0.3288, 0.4083, 0.5157], ["O", 0.399, 0.8188, 0.7243], ["O", 0.1715, 0.9104, 0.5379], ["O", 0.0549, 0.2833, 0.7845], ["Ga", 0.6484, 0.5111, 0.5632], ["O", 0.8506, 0.9807, 0.5584], ["O", 0.2878, 0.3135, 0.7813], ["Ga", 0.2568, 0.7601, 0.7092], ["O", 0.8914, 0.3038, 0.8868], ["O", 0.1738, 0.733, 0.4878], ["Ga", 0.3312, 0.2578, 0.5911], ["Ga", 0.6488, 0.368, 0.7012], ["O", 0.4191, 0.313, 0.5473], ["O", 0.3566, 0.7456, 0.7968], ["O", 0.7867, 0.2169, 0.6552], ["O", 0.6248, 0.5908, 0.9828], ["O", 0.1325, 0.0821, 0.9785], ["O", 0.6186, 0.8185, 0.9517], ["O", 0.7073, 0.9152, 0.4802], ["Ga", 0.3799, 0.2331, 0.8901], ["Ga", 0.9134, 0.3431, 0.7854], ["O", 0.846, 0.6774, 0.9553], ["Ga", 0.7024, 0.2665, 0.6124], ["Ga", 0.8661, 0.9223, 0.7488], ["O", 0.1508, 0.8052, 0.8427], ["O", 0.8518, 0.5351, 0.8952], ["O", 0.6381, 0.8414, 0.8457], ["Ga", 0.1649, 0.8806, 0.6432], ["O", 0.5683, 0.5038, 0.6808], ["Ga", 0.1739, 0.5877, 0.9008], ["O", 0.7941, 0.039, 0.7231], ["Ga", 0.2785, 0.8267, 0.5659], ["O", 0.6562, 0.2095, 0.8822], ["O", 0.8629, 0.7948, 0.8755], ["O", 0.843, 0.3984, 0.4717], ["O", 0.6178, 0.4263, 0.5161], ["O", 0.1422, 0.7165, 0.7438], ["O", 0.9061, 0.3032, 0.732], ["O", 0.6673, 0.6134, 0.4729], ["O", 0.9696, 0.7684, 0.5487], ["Ga", 0.3685, 0.9035, 0.7712], ["O", 0.6553, 0.6644, 0.895], ["O", 0.4905, 0.2504, 0.9279], ["Ga", 0.8541, 0.4003, 0.9257], ["Ga", 0.5609, 0.2808, 0.5254], ["Ga", 0.9133, 0.4977, 0.673], ["O", 0.189, 0.4736, 0.9378], ["O", 0.1352, 0.5149, 0.7904], ["Ga", 0.8953, 0.1358, 0.5508], ["Ga", 0.1602, 0.3679, 0.8087], ["O", 0.6238, 0.2089, 0.5695], ["O", 0.4192, 0.7807, 0.5523], ["Ga", 0.772, 0.2831, 0.8577], ["O", 0.1873, 0.3652, 0.5295], ["Ga", 0.7825, 0.5272, 0.4938], ["O", 0.0061, 0.7986, 0.9296], ["O", 0.4227, 0.6664, 0.9539], ["Ga", 0.5309, 0.8625, 0.5286], ["Ga", 0.0124, 0.5691, 0.8207], ["O", 0.3803, 0.3882, 0.6268], ["Ga", 0.137, 0.9961, 0.738], ["O", 0.0436, 0.6157, 0.8733], ["Ga", 0.0695, 0.8225, 0.5085], ["O", 0.16, 0.3856, 0.7108], ["Ga", 0.9149, 0.6679, 0.7411], ["O", 0.0476, 0.1336, 0.5501], ["Ga", 0.7215, 0.9154, 0.5866], ["O", 0.8853, 0.8032, 0.713], ["Ga", 0.6963, 0.6849, 0.9467], ["Ga", 0.4006, 0.6216, 0.7682], ["O", 0.1429, 0.404, 0.861], ["O", 0.1532, 0.167, 0.4715], ["O", 0.7023, 0.395, 0.943], ["Ga", 0.6225, 0.8724, 0.8994], ["Ga", 0.624, 0.9263, 0.7998], ["O", 0.7426, 0.9812, 0.9057], ["O", 0.4588, 0.8667, 0.4775], ["O", 0.6376, 0.013, 0.6134], ["Ga", 0.1318, 0.0987, 0.9243], ["Ga", 0.5523, 0.7791, 0.7182], ["O", 0.242, 0.2169, 0.9102], ["Ga", 0.341, 0.7816, 0.9335], ["Ga", 0.9668, 0.8594, 0.5951], ["Ga", 0.1015, 0.4275, 0.6066], ["O", 0.783, 0.8807, 0.7923], ["Ga", 0.889, 0.9236, 0.9158], ["O", 0.6541, 0.8155, 0.5547], ["Ga", 0.0604, 0.2662, 0.7227], ["Ga", 0.1674, 0.6509, 0.6218], ["O", 0.0551, 0.9783, 0.6128], ["O", 0.6425, 0.4204, 0.7583], ["O", 0.5099, 0.0167, 0.5338], ["O", 0.1825, 0.5119, 0.6442], ["Ga", 0.4136, 0.5087, 0.8652], ["O", 0.7753, 0.4408, 0.6845], ["O", 0.2545, 0.7416, 0.6558], ["O", 0.7942, 0.2547, 0.8048], ["O", 0.8984, 0.4773, 0.8075], ["O", 0.023, 0.9959, 0.8995], ["O", 0.5468, 0.6547, 0.753], ["O", 0.0471, 0.5538, 0.5827], ["O", 0.4267, 0.1511, 0.6149], ["O", 0.0122, 0.9367, 0.7647], ["O", 0.2023, 0.7346, 0.9198], ["Ga", 0.1606, 0.0314, 0.5755], ["O", 0.184, 0.9121, 0.6962], ["Ga", 0.6359, 0.0956, 0.9179], ["O", 0.2679, 0.934, 0.6056], ["O", 0.2588, 0.6726, 0.5774], ["O", 0.3889, 0.8221, 0.8817], ["Ga", 0.5358, 0.0817, 0.5827], ["Ga", 0.7198, 0.5511, 0.8671], ["O", 0.1589, 0.1456, 0.7324], ["Ga", 0.8342, 0.1833, 0.7065], ["O", 0.6382, 0.122, 0.972], ["O", 0.8601, 0.2438, 0.5865], ["O", 0.3049, 0.5841, 0.7277], ["O", 0.8297, 0.8557, 0.6219], ["Ga", 0.3843, 0.9792, 0.8773], ["Ga", 0.3004, 0.2001, 0.7407], ["O", 0.2177, 0.9206, 0.7771], ["O", 0.6018, 0.1937, 0.4818], ["O", 0.9351, 0.5875, 0.4949], ["Ga", 0.4969, 0.5337, 0.9586], ["Ga", 0.9307, 0.2457, 0.6363], ["O", 0.9694, 0.7037, 0.7926], ["O", 0.8345, 0.6263, 0.6541], ["O", 0.4615, 0.9461, 0.8135], ["O", 0.5225, 0.9938, 0.9034], ["O", 0.2383, 0.9782, 0.9029], ["O", 0.423, 0.4179, 0.983], ["O", 0.9877, 0.1758, 0.6809], ["Ga", 0.1206, 0.866, 0.8959], ["O", 0.2963, 0.6021, 0.8663], ["O", 0.4437, 0.515, 0.8083]]}, "structure_after_r2scan": {"lattice_angstrom": [[12.012, 0.0, 0.0], [0.0, 12.012, 0.0], [0.0, 0.0, 33.454]], "sites_fractional": [["In", 0.0423, 0.0333, 0.4445], ["In", 0.2602, 0.2579, 0.4356], ["In", 0.9745, 0.4853, 0.4454], ["In", 0.2944, 0.7801, 0.4539], ["In", 0.5339, 0.0155, 0.4643], ["In", 0.7492, 0.2436, 0.455], ["In", 0.5089, 0.4907, 0.4598], ["In", 0.7067, 0.7573, 0.4435], ["P", 0.1195, 0.385, 0.4026], ["As", 0.3948, 0.115, 0.4066], ["P", 0.1509, 0.8858, 0.4055], ["As", 0.3876, 0.6235, 0.4101], ["P", 0.6277, 0.3744, 0.407], ["As", 0.8778, 0.1273, 0.4051], ["P", 0.6065, 0.892, 0.3987], ["As", 0.8702, 0.6423, 0.404], ["In", 0.0026, 0.2512, 0.3582], ["In", 0.2578, 0.0088, 0.3581], ["In", 0.0144, 0.7597, 0.3615], ["In", 0.2527, 0.511, 0.3607], ["In", 0.5096, 0.2536, 0.3608], ["In", 0.7484, 0.0004, 0.3587], ["In", 0.5005, 0.7471, 0.3587], ["In", 0.7447, 0.5019, 0.3611], ["P", 0.125, 0.125, 0.3142], ["As", 0.375, 0.375, 0.3142], ["P", 0.125, 0.625, 0.3142], ["As", 0.375, 0.875, 0.3142], ["P", 0.625, 0.125, 0.3142], ["As", 0.875, 0.375, 0.3142], ["P", 0.625, 0.625, 0.3142], ["As", 0.875, 0.875, 0.3142], ["In", 0.004, 0.0, 0.2693], ["In", 0.246, 0.25, 0.2693], ["In", 0.004, 0.5, 0.2693], ["In", 0.246, 0.75, 0.2693], ["In", 0.504, 0.0, 0.2693], ["In", 0.746, 0.25, 0.2693], ["In", 0.504, 0.5, 0.2693], ["In", 0.746, 0.75, 0.2693], ["P", 0.125, 0.375, 0.2244], ["As", 0.375, 0.125, 0.2244], ["P", 0.125, 0.875, 0.2244], ["As", 0.375, 0.625, 0.2244], ["P", 0.625, 0.375, 0.2244], ["As", 0.875, 0.125, 0.2244], ["P", 0.625, 0.875, 0.2244], ["As", 0.875, 0.625, 0.2244], ["In", 0.004, 0.25, 0.1795], ["In", 0.246, 0.0, 0.1795], ["In", 0.004, 0.75, 0.1795], ["In", 0.246, 0.5, 0.1795], ["In", 0.504, 0.25, 0.1795], ["In", 0.746, 0.0, 0.1795], ["In", 0.504, 0.75, 0.1795], ["In", 0.746, 0.5, 0.1795], ["P", 0.125, 0.125, 0.1346], ["As", 0.375, 0.375, 0.1346], ["P", 0.125, 0.625, 0.1346], ["As", 0.375, 0.875, 0.1346], ["P", 0.625, 0.125, 0.1346], ["As", 0.875, 0.375, 0.1346], ["P", 0.625, 0.625, 0.1346], ["As", 0.875, 0.875, 0.1346], ["In", 0.0045, 0.999, 0.0882], ["In", 0.2504, 0.2456, 0.0887], ["In", 0.0071, 0.5001, 0.0885], ["In", 0.2405, 0.7489, 0.0896], ["In", 0.5024, 0.0042, 0.0902], ["In", 0.7506, 0.2445, 0.0903], ["In", 0.5032, 0.4999, 0.0883], ["In", 0.7506, 0.7429, 0.0902], ["P", 0.1261, 0.3653, 0.0426], ["As", 0.3783, 0.1228, 0.0404], ["P", 0.1084, 0.8585, 0.0432], ["As", 0.3698, 0.6277, 0.0444], ["P", 0.6194, 0.3569, 0.0467], ["As", 0.8784, 0.1277, 0.0424], ["P", 0.6247, 0.8749, 0.0483], ["As", 0.8737, 0.6182, 0.0431], ["In", 0.0092, 0.2432, 0.9945], ["In", 0.2425, 0.982, 0.0054], ["In", 0.9507, 0.7777, 0.9932], ["In", 0.2629, 0.4729, 0.0001], ["In", 0.5095, 0.2446, 0.993], ["In", 0.7366, 0.002, 0.003], ["In", 0.489, 0.7773, 0.0015], ["In", 0.7544, 0.4627, 0.0035], ["Ga", 0.1475, 0.2059, 0.5243], ["O", 0.659, 0.4003, 0.8569], ["O", 0.86, 0.9156, 0.9718], ["O", 0.8315, 0.1236, 0.4997], ["Ga", 0.4592, 0.1729, 0.6669], ["Ga", 0.7958, 0.7637, 0.6665], ["Ga", 0.4612, 0.0946, 0.8041], ["O", 0.597, 0.8896, 0.7444], ["O", 0.3403, 0.2488, 0.6934], ["O", 0.5036, 0.4788, 0.9058], ["O", 0.9012, 0.3894, 0.9763], ["O", 0.0488, 0.7548, 0.6266], ["Ga", 0.7653, 0.7636, 0.8324], ["O", 0.9654, 0.3829, 0.6393], ["O", 0.7135, 0.6191, 0.8193], ["Ga", 0.6911, 0.5738, 0.683], ["O", 0.6724, 0.216, 0.7269], ["Ga", 0.9319, 0.6021, 0.5499], ["Ga", 0.8226, 0.9659, 0.5008], ["Ga", 0.287, 0.7391, 0.8462], ["Ga", 0.138, 0.3316, 0.9099], ["O", 0.76, 0.606, 0.7356], ["O", 0.0395, 0.2364, 0.9334], ["Ga", 0.407, 0.3541, 0.8037], ["O", 0.6536, 0.4039, 0.605], ["Ga", 0.9147, 0.6663, 0.9055], ["Ga", 0.6497, 0.2635, 0.7788], ["O", 0.9899, 0.5492, 0.7143], ["O", 0.5136, 0.0579, 0.6939], ["O", 0.3548, 0.8716, 0.9749], ["O", 0.9624, 0.9163, 0.4838], ["Ga", 0.0897, 0.8007, 0.7875], ["Ga", 0.392, 0.6189, 0.5614], ["Ga", 0.1427, 0.5335, 0.735], ["O", 0.5065, 0.2461, 0.796], ["O", 0.3854, 0.5382, 0.5154], ["O", 0.6139, 0.0695, 0.7867], ["Ga", 0.6234, 0.0443, 0.7287], ["O", 0.3707, 0.3635, 0.466], ["Ga", 0.6583, 0.558, 0.7724], ["O", 0.3762, 0.3487, 0.8582], ["O", 0.3645, 0.0714, 0.762], ["Ga", 0.2496, 0.3653, 0.6645], ["Ga", 0.5122, 0.4325, 0.631], ["O", 0.7766, 0.5517, 0.5493], ["O", 0.5656, 0.2837, 0.6575], ["O", 0.2463, 0.1347, 0.5597], ["O", 0.5095, 0.5535, 0.5893], ["Ga", 0.5893, 0.3408, 0.9055], ["O", 0.6431, 0.7289, 0.6784], ["O", 0.1785, 0.2903, 0.6186], ["O", 0.3872, 0.1088, 0.8539], ["Ga", 0.3203, 0.3993, 0.516], ["O", 0.3888, 0.8085, 0.724], ["O", 0.1595, 0.8991, 0.5377], ["O", 0.0454, 0.2734, 0.7844], ["Ga", 0.6371, 0.4985, 0.5626], ["O", 0.8391, 0.9709, 0.5583], ["O", 0.2785, 0.3038, 0.7811], ["Ga", 0.2459, 0.7506, 0.7094], ["O", 0.8823, 0.2942, 0.8853], ["O", 0.1577, 0.7234, 0.4852], ["Ga", 0.3208, 0.2463, 0.5908], ["Ga", 0.6375, 0.3575, 0.7009], ["O", 0.4088, 0.3004, 0.5469], ["O", 0.3465, 0.7353, 0.7968], ["O", 0.7754, 0.2061, 0.6554], ["O", 0.6229, 0.5786, 0.9826], ["O", 0.1248, 0.0808, 0.9782], ["O", 0.6147, 0.8121, 0.9529], ["O", 0.6979, 0.9095, 0.4798], ["Ga", 0.3717, 0.2231, 0.8904], ["Ga", 0.9037, 0.3325, 0.786], ["O", 0.8408, 0.6712, 0.9555], ["Ga", 0.6906, 0.2548, 0.6125], ["Ga", 0.8561, 0.9111, 0.7488], ["O", 0.1428, 0.7977, 0.8427], ["O", 0.8421, 0.5256, 0.8953], ["O", 0.6303, 0.8331, 0.8461], ["Ga", 0.1523, 0.869, 0.6433], ["O", 0.5587, 0.4933, 0.6802], ["Ga", 0.1666, 0.5795, 0.9009], ["O", 0.7849, 0.0292, 0.7237], ["Ga", 0.2665, 0.8163, 0.566], ["O", 0.6458, 0.1988, 0.8816], ["O", 0.856, 0.7845, 0.8749], ["O", 0.8349, 0.3928, 0.4709], ["O", 0.6073, 0.4148, 0.5157], ["O", 0.1325, 0.7063, 0.7442], ["O", 0.8959, 0.293, 0.7326], ["O", 0.6587, 0.6049, 0.4719], ["O", 0.9587, 0.7578, 0.549], ["Ga", 0.3589, 0.8923, 0.7713], ["O", 0.6498, 0.6602, 0.8961], ["O", 0.4811, 0.2429, 0.9281], ["Ga", 0.8475, 0.3886, 0.9252], ["Ga", 0.5509, 0.2693, 0.5249], ["Ga", 0.9032, 0.4864, 0.6733], ["O", 0.1836, 0.4652, 0.9375], ["O", 0.1253, 0.5043, 0.7902], ["Ga", 0.8853, 0.1252, 0.5511], ["Ga", 0.151, 0.3577, 0.8087], ["O", 0.6124, 0.1975, 0.5695], ["O", 0.4071, 0.7713, 0.552], ["Ga", 0.7605, 0.2744, 0.8576], ["O", 0.1798, 0.3547, 0.5313], ["Ga", 0.7739, 0.5206, 0.4934], ["O", 0.9993, 0.7911, 0.9291], ["O", 0.4208, 0.6614, 0.9538], ["Ga", 0.5184, 0.8529, 0.5278], ["Ga", 0.0036, 0.5584, 0.8214], ["O", 0.3699, 0.3771, 0.6267], ["Ga", 0.1264, 0.9858, 0.738], ["O", 0.0355, 0.6052, 0.8736], ["Ga", 0.0568, 0.8122, 0.5082], ["O", 0.1493, 0.3748, 0.7106], ["Ga", 0.9059, 0.6568, 0.7416], ["O", 0.0377, 0.1238, 0.5503], ["Ga", 0.7105, 0.9036, 0.5857], ["O", 0.875, 0.7917, 0.7131], ["Ga", 0.691, 0.6782, 0.9482], ["Ga", 0.3907, 0.6111, 0.7686], ["O", 0.1342, 0.3942, 0.8607], ["O", 0.1452, 0.16, 0.4717], ["O", 0.6957, 0.3796, 0.9427], ["Ga", 0.6168, 0.8609, 0.9002], ["Ga", 0.6149, 0.9153, 0.7999], ["O", 0.7367, 0.9711, 0.9052], ["O", 0.4509, 0.8555, 0.4763], ["O", 0.6259, 0.9999, 0.6127], ["Ga", 0.1222, 0.0923, 0.9239], ["Ga", 0.5422, 0.7689, 0.7182], ["O", 0.2329, 0.2075, 0.9093], ["Ga", 0.3334, 0.7722, 0.9342], ["Ga", 0.9549, 0.8477, 0.5951], ["Ga", 0.0908, 0.4162, 0.6067], ["O", 0.7731, 0.8679, 0.7918], ["Ga", 0.8827, 0.9152, 0.916], ["O", 0.6425, 0.8049, 0.5534], ["Ga", 0.0501, 0.2559, 0.723], ["Ga", 0.1549, 0.6395, 0.6219], ["O", 0.0422, 0.9669, 0.6128], ["O", 0.6292, 0.4107, 0.7581], ["O", 0.4972, 0.0068, 0.5334], ["O", 0.1722, 0.5003, 0.6443], ["Ga", 0.4058, 0.4993, 0.8655], ["O", 0.7652, 0.4294, 0.6851], ["O", 0.2421, 0.73, 0.6562], ["O", 0.7827, 0.2464, 0.8047], ["O", 0.8897, 0.4687, 0.8066], ["O", 0.0152, 0.9891, 0.8992], ["O", 0.5366, 0.6441, 0.7528], ["O", 0.0372, 0.5428, 0.583], ["O", 0.4157, 0.1398, 0.615], ["O", 0.002, 0.9258, 0.7646], ["O", 0.1951, 0.7256, 0.9196], ["Ga", 0.1486, 0.0202, 0.5755], ["O", 0.1718, 0.9019, 0.6961], ["Ga", 0.6303, 0.0851, 0.9177], ["O", 0.2546, 0.9231, 0.6058], ["O", 0.247, 0.6629, 0.5779], ["O", 0.3796, 0.8135, 0.8818], ["Ga", 0.5244, 0.0703, 0.5824], ["Ga", 0.7082, 0.5427, 0.8686], ["O", 0.1485, 0.1351, 0.7326], ["Ga", 0.8238, 0.1736, 0.7068], ["O", 0.634, 0.1151, 0.9714], ["O", 0.8492, 0.2326, 0.5868], ["O", 0.2947, 0.573, 0.7281], ["O", 0.8172, 0.8425, 0.6214], ["Ga", 0.3764, 0.9701, 0.8796], ["Ga", 0.2902, 0.1896, 0.741], ["O", 0.2081, 0.9097, 0.7765], ["O", 0.5941, 0.1838, 0.4813], ["O", 0.9263, 0.5802, 0.4956], ["Ga", 0.4929, 0.5281, 0.9586], ["Ga", 0.9191, 0.2352, 0.6363], ["O", 0.9604, 0.6929, 0.793], ["O", 0.8247, 0.6148, 0.6545], ["O", 0.4534, 0.9345, 0.8127], ["O", 0.5166, 0.9829, 0.9039], ["O", 0.2298, 0.9703, 0.9035], ["O", 0.4197, 0.4119, 0.9828], ["O", 0.9773, 0.1667, 0.6811], ["Ga", 0.1129, 0.8586, 0.8961], ["O", 0.2886, 0.593, 0.8662], ["O", 0.4337, 0.5048, 0.8083]]}, "definitions": "The barrier for holes is the channel's valence edge less the insulator's, and that for electrons is the insulator's conduction edge less the channel's. By our own rule, the glass's valence edge passes over one filled level for every 20 anions, which in oxides usually puts it 0.2 to 0.7 eV under the highest, and with nitrogen can put it further. Its conduction edge passes over up to as many empty levels that are spread over fewer than ten atoms.", "run_times": ["r²SCAN and HSE06 on the channel's crystal in our DFT code (8 atoms): 118 s on 16 vCPUs (AMD EPYC).", "melt, quench and vibrations of the glass with PET-MAD, 6 runs (125 atoms): 2,142 to 2,286 s each on 4 vCPUs (AMD EPYC).", "r²SCAN relaxation of the glass in our DFT code, 6 runs (125 atoms): 135 to 645 s each on 16 vCPUs (AMD EPYC, Intel Xeon).", "levels of the glass in our DFT code, once with HSE06 and twice with dielectric-dependent PBE0, 6 runs (125 atoms): 434 to 827 s each on 16 vCPUs (AMD EPYC).", "melt and quench of the insulator on the channel with PET-MAD, 10 runs (275 atoms): 1,124 to 2,717 s each on 16 vCPUs (AMD EPYC, Intel Xeon).", "r²SCAN relaxation of the stack in our DFT code, 10 runs (275 atoms): 237 to 528 s each on 16 vCPUs (AMD EPYC, Intel Xeon)."]}